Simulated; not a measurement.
{"formula": "Na4MoO5", "space_group": "P-1", "property": "spin–orbit splittings at the band edges", "method": {"name": "r²SCAN with spin–orbit coupling", "program": "dft", "known_error": "In our tests on 11 semiconductors with no atom heavier than tellurium, r²SCAN's split-off energies were typically 5% under the measured ones (in Carrier and Wei, arXiv:cond-mat/0403409), while its gaps are usually too narrow, and its spin splittings have had only one test against measurement (Sakano et al., arXiv:1205.3005)."}, "notes": ["The bands, and so the gap, were made self-consistent with spin–orbit coupling, with no atom moved.", "The crystal has an inversion, which with time reversal keeps every level twofold, so no band's spins are split.", "Coordinates of k are in the reciprocal axes of the conventional cell.", "The remaining notes are on the crystal's structure and ground state.", "In a wide-gap oxide of Ti, V, Nb, Ta, Mo or W, the gap in r²SCAN is typically 0 to 15% below the measured edge of absorption, by our tests."], "structure": {"cell": {"a": 5.617, "b": 9.912, "c": 9.935, "alpha": 113.28, "beta": 96.46, "gamma": 96.24}, "sites": [["Na", "1a", 0, 0, 0], ["Na", "1h", 0.5, 0.5, 0.5], ["Na", "2i", -0.0023, 0.6017, 0.4012], ["Na", "2i", 0.0153, 0.805, 0.1949], ["Na", "2i", 0.2188, 0.5484, 0.9339], ["Na", "2i", 0.2428, 0.946, 0.5375], ["Na", "2i", 0.2635, 0.3558, 0.1576], ["Na", "2i", 0.2817, 0.1521, 0.3589], ["Na", "2i", 0.4916, 0.8967, 0.0895], ["Mo", "2i", 0.2158, 0.785, 0.7523], ["Mo", "2i", 0.4796, 0.2998, 0.7377], ["O", "2i", 0.0608, 0.3555, 0.3499], ["O", "2i", 0.1168, 0.9589, 0.7729], ["O", "2i", 0.1379, 0.7716, 0.9303], ["O", "2i", 0.1933, 0.602, 0.1909], ["O", "2i", 0.1969, 0.1899, 0.5969], ["O", "2i", 0.3355, 0.729, 0.574], ["O", "2i", 0.3771, 0.3222, 0.9094], ["O", "2i", 0.3996, 0.883, 0.3179], ["O", "2i", 0.4048, 0.4672, 0.7119], ["O", "2i", 0.4568, 0.1513, 0.1495]], "relaxed_in": "r²SCAN", "starting_structure": "a measured one from the Crystallography Open Database"}, "values": {"r²SCAN_gap_without_the_coupling_eV": 3.28, "r²SCAN_gap_with_the_coupling_eV": 3.27, "valence_top_at": "near k = (0.42, −0.67, 0.25)", "conduction_bottom_at": "near k = (0.17, −0.33, 0.58)", "valence_spin_splitting_meV": 0, "valence_spin_splitting_coefficient_α_eV_Å": 0, "conduction_spin_splitting_meV": 0, "conduction_spin_splitting_coefficient_α_eV_Å": 0}, "ground_state": {"method": "r²SCAN", "program": "dft", "energy_above_hull_meV_per_atom": 0, "magnetic_order": "none"}, "notes_on_the_results": {"notes": ["Without the coupling, neither edge is a threefold level that lies clear of the other bands, so no split-off energy is given."]}, "run_times": {"this_property": ["r²SCAN+SOC single point with band energies (40 atoms, 24 k-points, with a search for the band edges over many further k-points): 35 s on 16 vCPUs (AMD EPYC)."]}}